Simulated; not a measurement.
{"formula": "LuFeH5", "space_group": "Cmcm", "property": "band gap under pressure", "method": {"name": "r²SCAN, from cells of slightly less and more volume with the shape and atoms relaxed, at 0 K", "program": "dft", "known_error": "In our tests of r²SCAN on nine mostly stiff crystals without moments, the gap's dE/d ln V was on average 1.0 eV from the measured one and its dE/dP 7 meV per GPa, though a soft crystal's error per GPa can be many times that."}, "notes": ["The remaining notes are on the crystal's structure and ground state.", "The gap in r²SCAN is typically 20 to 30% too narrow, by our tests."], "caution": "Some of these results are doubtful; see the notes after them.", "values": {"gap_slope_with_pressure_meV_per_GPa": 0.9, "gap_slope_with_log_volume_eV": -0.09, "least_direct_gap_slope_with_log_volume_eV": -0.19, "hydrostatic_bulk_modulus_GPa": 93.7}, "structure": {"cell": {"a": 4.489, "b": 7.885, "c": 5.792}, "sites": [["Lu", "4c", 0, 0.3318, 0.25], ["Fe", "4a", 0, 0, 0], ["H", "4c", 0, 0.8986, 0.25], ["H", "16h", 0.2471, 0.3755, 0.5659]], "relaxed_in": "r²SCAN", "starting_structure": "a guess, made by putting other elements into another crystal's structure, and relaxing or resizing it with learned potentials"}, "ground_state": {"method": "r²SCAN", "program": "dft", "energy_above_hull_meV_per_atom": 0, "band_gap_eV": 1.5, "magnetic_order": "none"}, "notes_on_the_results": {"notes": ["With 2% less and more volume (steps of 0.02 in ln V), and the shape and atoms relaxed, the pressure changes by +1.94 and −1.81 GPa, which is a bulk modulus of 93.7 GPa. Each 1% of volume changes a by 0.27%, b by 0.43% and c by 0.30%.", "The r²SCAN gap changes by +1 meV when squeezed and by −3 meV when stretched, so dE/d ln V is −0.09 eV and dE/dP is 0.9 meV per GPa. The two sides differ, so that slope is rough.", "The least direct gap changes by +4 meV when squeezed and by −4 meV when stretched, so its dE/d ln V is −0.19 eV and its dE/dP is 2.0 meV per GPa.", "A slope of under 1 eV in the volume is within the method's error, so even its sign is unsure."]}, "run_times": {"this_property": ["r²SCAN relaxation in a fixed cell, 6 runs (14 atoms, 400 k-points): from 5 s (4 steps) to 16 s (5 steps) on 16 vCPUs, summing to 58 s.", "r²SCAN single point with band energies, 3 runs (14 atoms, 90 k-points): from 11 s (bands at 60 k-points) to 11 s (bands at 59 k-points) on 4 vCPUs (Intel Xeon), summing to 33 s.", "Together these used 18 vCPU-minutes."]}}